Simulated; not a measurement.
{"formula": "BaGa2Ge2O8", "space_group": "P2_1/c", "property": "lattice thermal conductivity", "of": {"temperature_K": 300}, "method": {"name": "the phonons' Boltzmann equation with three-phonon, four-phonon and isotope scattering, and wave-like tunnelling between branches, on forces from r²SCAN", "program": "The DFT code, phono3py 4.13 and FourPhonon 1.3, with our own scripts for the force constants", "known_error": "In our test of r²SCAN near 300 K on 44 crystals that are bonded in three dimensions, it lay typically 13% above single crystals' measured values and 50% above polycrystals', and one in ten was off by a factor of 2."}, "notes": ["The conductivity is a mean over directions, for the perfect lattice as it is at 0 K, whether or not that survives to this temperature.", "The force constants were fitted to the forces in 70 randomly displaced supercells, with Born charges found by perturbation theory with r²SCAN.", "The strongest bonds set the cubic forces' share, which says little of a loosely held atom.", "The carriers' medians are weighted by the heat that each mode carries, and that of the free path needn't be the product of the other two. These medians follow whichever modes still carry the heat, so more scattering can raise them.", "Branches are counted from the lowest at each wavevector.", "The phonons' mesh has 75 wavevectors, and a listed mode's share of the heat is that of all its equivalent wavevectors together. The modes nearest Γ also stand for the longer waves that the mesh misses, so their shares, and those of the lowest frequencies, depend on the mesh. The four-phonon rates are sampled at random, so the lifetime and share of a mode that is scattered mostly that way can be far off.", "Tunnelling between branches is in the conductivity, and is left out of the shares of the heat and of the medians.", "An element's sites are numbered in the order in which the structure lists them.", "Wavevectors q are in the reciprocal axes of the conventional cell.", "The remaining notes are on the crystal's structure and ground state.", "The gap in r²SCAN is typically 20 to 30% too narrow, by our tests."], "values": {"conductivity_W_per_m_K": 2.4, "conductivity_by_axis_W_per_m_K": {"a": 2.4, "b": 2.4, "c": 2.4}, "principal_conductivities_W_per_m_K": [2.3, 2.4, 2.5], "isotopically_pure_conductivity_W_per_m_K": 2.4, "conductivity_in_100_nm_grains_W_per_m_K": 1.7, "conductivity_by_axis_within_one_100_nm_grain_W_per_m_K": {"a": 1.8, "b": 1.7, "c": 1.5}, "frequency_below_which_heat_is_carried_in_100_nm_grains_cm-1": {"50%": 44, "90%": 159}, "percent_of_heat_by_the_lowest_three_branches_in_100_nm_grains": 63, "lattice_thermal_diffusivity_mm2_per_s": 1.2, "isochoric_heat_capacity_MJ_per_m3_K": 1.94, "heat_carriers": {"median_free_path_nm": 45, "median_speed_km_per_s": 2.2, "median_lifetime_ps": 16, "percent_of_heat_capacity_that_carries_half_the_heat": 0.51}, "frequency_below_which_heat_is_carried_cm-1": {"50%": 35, "90%": 125}, "percent_of_heat_by_frequency_cm-1": {"0 to 20": 17, "20 to 40": 43, "40 to 60": 17, "60 to 80": 6, "80 to 100": 5, "100 to 120": 2, "120 to 140": 2, "140 to 160": 2, "160 to 180": 1, "180 to 200": 1, "over 200": 5}, "percent_of_heat_by_branch": {"1": 34, "2": 33, "3": 8, "4": 1, "5": 1, "6": 1, "7 to 156": 22}, "modes_that_carry_the_most_heat": [{"branch": 2, "at": "q = (0, 0, 1/5)", "equivalent_wavevectors": 2, "frequency_cm-1": 20, "speed_km_per_s": 2.7, "lifetime_ps": 96, "percent_of_heat": 6.7}, {"branch": 1, "at": "q = (0, 0, 1/5)", "equivalent_wavevectors": 2, "frequency_cm-1": 16, "speed_km_per_s": 2.2, "lifetime_ps": 100, "percent_of_heat": 4.8}, {"branch": 2, "at": "q = (0, 1/3, 0)", "equivalent_wavevectors": 2, "frequency_cm-1": 31, "speed_km_per_s": 2.6, "lifetime_ps": 35, "percent_of_heat": 4.0}, {"branch": 1, "at": "q = (1/5, 0, 0)", "equivalent_wavevectors": 2, "frequency_cm-1": 17, "speed_km_per_s": 2.2, "lifetime_ps": 79, "percent_of_heat": 3.9}, {"branch": 2, "at": "q = (1/5, 0, 0)", "equivalent_wavevectors": 2, "frequency_cm-1": 21, "speed_km_per_s": 2.8, "lifetime_ps": 46, "percent_of_heat": 3.6}, {"branch": 1, "at": "q = (0, 1/3, 0)", "equivalent_wavevectors": 2, "frequency_cm-1": 29, "speed_km_per_s": 2.5, "lifetime_ps": 31, "percent_of_heat": 3.3}, {"branch": 1, "at": "q = (0, 1/3, 1/5)", "equivalent_wavevectors": 4, "frequency_cm-1": 33, "speed_km_per_s": 2.4, "lifetime_ps": 22, "percent_of_heat": 3.3}, {"branch": 1, "at": "q = (1/5, 1/3, 0)", "equivalent_wavevectors": 4, "frequency_cm-1": 34, "speed_km_per_s": 2.2, "lifetime_ps": 26, "percent_of_heat": 3.2}], "heat_capacity_weighted_anharmonic_linewidth_percent_of_frequency": 2.0, "cubic_forces_at_classical_thermal_displacements_percent_of_harmonic": 16, "four_phonon_percent_of_heat_carrying_phonons_scattering": 16, "tunnelling_percent_of_conductivity": 15}, "structure": {"cell": {"a": 8.794, "b": 9.954, "c": 9.372, "beta": 90.32}, "sites": [["Ba", "4e", 0.2499, 0.0879, 0.1087], ["Ga", "4e", 0.0712, 0.6919, 0.0615], ["Ga", "4e", 0.4328, 0.0798, 0.7288], ["Ge", "4e", 0.0628, 0.0835, 0.7355], ["Ge", "4e", 0.4386, 0.6961, 0.065], ["O", "4e", 0.006, 0.0771, 0.3027], ["O", "4e", 0.0587, 0.6336, 0.6257], ["O", "4e", 0.0629, 0.1916, 0.5898], ["O", "4e", 0.2447, 0.0879, 0.8137], ["O", "4e", 0.2609, 0.6433, 0.0065], ["O", "4e", 0.4297, 0.1906, 0.5746], ["O", "4e", 0.4411, 0.6363, 0.624], ["O", "4e", 0.4928, 0.0896, 0.2992]], "relaxed_in": "r²SCAN", "starting_structure": "a measured one from the Crystallography Open Database"}, "ground_state": {"method": "r²SCAN", "program": "dft", "energy_above_hull_meV_per_atom": 0, "magnetic_order": "none"}, "notes_on_the_results": {"notes": ["The direction of the lowest principal value lies 36° from c.", "The conductivity would be 20% higher without four-phonon scattering, and unchanged in the relaxation-time approximation.", "Our own correction for the longest sound waves, which phono3py's mesh samples poorly, gives 17% of the conductivity.", "The grains' walls are taken to scatter every phonon. The conductivity in grains includes 0.35 W/(m K) of tunnelling, which was calculated again with the walls' scattering added to the modes' widths. The values by axis within one grain include tunnelling.", "Tunnelling isn't calculated again for the mean values without four-phonon scattering and with one isotope of each element, but is held at 0.35 W/(m K).", "By the fitted force constants, the lowest optical mode at Γ is 51 cm⁻¹, moving the atoms mostly along c, with 39% of its kinetic energy on O (11% on O2), 28% on Ge (16% on Ge1 and 12% on Ge2) and 27% on Ga (16% on Ga2 and 10% on Ga1); and the lowest mode of the waves that double the cell, at q = (1/2, 0, 0), is 38 cm⁻¹, moving the atoms mostly along c, with 28% of its kinetic energy on Ba, 26% on Ge (25% on Ge1), 25% on O and 21% on Ga (20% on Ga1). Under 40 cm⁻¹ the fit can be off by tens of cm⁻¹, and can hide a weak instability. A mode can be low because its atoms are heavy, so these shares needn't show which atom is held most loosely.", "A separate calculation of its harmonic spectrum, by frozen waves, found no imaginary mode at its own wavevectors.", "The remaining notes are on the crystal's structure and ground state.", "An estimate puts this formula's other structure higher. It rests on a stored DFT result in the DFT code's r²SCAN+rVV10, shifted by a fit to the scale of the DFT code's r²SCAN. Only the shift depends on a structure that a learned potential relaxed."]}, "run_times": {"this_property": ["Drawing of randomly displaced supercells: 8 s on 4 vCPUs (Intel Xeon).", "r²SCAN single point, 74 runs: from 7 s (156 atoms, 1 k-point) to 3.5 min (260 atoms, 4 k-points) on 16 vCPUs, summing to 57 min.", "r²SCAN DFPT permittivity and Born charges with their ground state (52 atoms, 16 k-points, further k-points of its own for the field's response): 69 s on 16 vCPUs (AMD EPYC).", "phono3py and FourPhonon, phonon Boltzmann transport with three-phonon scattering and randomly sampled four-phonon processes, after a fit of force constants to given forces (52 atoms, 75 three-phonon q-points): 29 min on 16 vCPUs (AMD EPYC).", "Together these used 23 vCPU-hours."]}}